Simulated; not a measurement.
{"formula": "Cs3GaSe3", "space_group": "P2_1/c", "property": "refractive index and optical absorption", "method": {"name": "r²SCAN+rVV10 by independent particles, moved to HSE06's gap, without excitons, local fields, phonons or spin–orbit coupling", "program": "dft", "known_error": "In our tests on 54 crystals with direct gaps over 1.2 eV, it missed the refractive index measured below the gap by 3% on average, while Abbe numbers were about a quarter too high, and absorption near the edge was often only half the measured."}, "notes": ["The onsets share the error of HSE06's gap. In our tests on 150 semiconductors to which it gave 1 to 4 eV, HSE06 missed the measured gap by 0.3 eV on average, and was up to about 1 eV too narrow in ionic ones.", "The remaining notes are on the crystal's structure and ground state.", "The gap in r²SCAN+rVV10 is typically 20 to 30% too narrow, by our tests."], "values": {"refractive_index_at_long_wavelengths": 2.06, "electronic_permittivity": 4.23, "refractive_index_at_589_nm": 2.15, "refractive_index_at_589_nm_by_polarisation": {"along b": 2.13, "nearly perpendicular to the bc plane": 2.15, "at 3° from c": 2.18}, "birefringence_at_long_wavelengths": 0.045, "birefringence_at_589_nm": 0.055, "abbe_number": 15, "onset_of_direct_absorption_at_1_per_μm_eV": 3.48, "onset_above_band_gap_eV": 0.22, "onset_of_direct_absorption_at_10_per_μm_eV": 3.87, "direct_absorption_at_589_nm_per_μm": 0, "efficiency_of_an_ideal_solar_cell_0.5_μm_thick_by_direct_absorption_percent": 1.3}, "structure": {"cell": {"a": 8.475, "b": 13.57, "c": 11.113, "beta": 125.89}, "sites": [["Cs", "4e", 0.1198, 0.1274, 0.4903], ["Cs", "4e", 0.1434, 0.0813, 0.8838], ["Cs", "4e", 0.3719, 0.6885, 0.5846], ["Ga", "4e", 0.4299, 0.0583, 0.3392], ["Se", "4e", 0.147, 0.1608, 0.1956], ["Se", "4e", 0.3643, 0.6065, 0.8925], ["Se", "4e", 0.3896, 0.5592, 0.2632]], "relaxed_in": "r²SCAN+rVV10", "starting_structure": "a calculated one from the Materials Project"}, "ground_state": {"method": "r²SCAN+rVV10", "program": "dft", "energy_above_hull_meV_per_atom": 0, "magnetic_order": "none"}, "notes_on_the_results": {"notes": ["Every transition is moved up by 0.53 eV, which makes the least direct gap 3.35 eV, as in HSE06. The band gap in HSE06 is 3.26 eV, and without phonons nothing is absorbed between the two.", "The transition across r²SCAN+rVV10's least direct gap, at Γ, is forbidden or nearly so: its Kane energy 2|p|²/m is under 0.01 eV. The first transition at that point whose mean Kane energy is 1 eV or more lies 0.08 eV higher.", "Some polarisation reaches 1 per μm at 3.44 eV, and at 3.53 eV all of them do, a spread of 0.09 eV. The first polarisation lies along b and the last at 11° from c, 90° apart.", "Up to 10 eV, the mean ε₂, smoothed by 0.1 eV, has a peak of 7.6 at 6.3 eV."]}, "run_times": {"this_property": ["HSE06 single point with band energies (28 atoms, 6 k-points, bands at 8 k-points): 46 s on 32 vCPUs (Intel Xeon).", "r²SCAN+rVV10 single point with independent-particle optics (28 atoms, 20 k-points, 350 bands, k·p interpolation between the k-points): 2.3 min on 16 vCPUs (Intel Xeon).", "r²SCAN+rVV10 single point with independent-particle optics (28 atoms, 20 k-points, 1 k-point for the optics, 69 empty bands): 37 s on 16 vCPUs (AMD EPYC).", "Together these used 71 vCPU-minutes."]}}